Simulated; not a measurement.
{"formula": "SrCu2Sn", "space_group": "R-3m", "property": "orbital make-up of the electronic states", "method": {"name": "r²SCAN, with Löwdin's projections of the states", "program": "our DFT code", "known_error": "In our tests on 61 crystals, our DFT code and VASP agreed within 0.05 eV on a centre and 1 point on a share nine times in ten, but another choice of orbitals often changes a share by 10 to 60% of itself, and typically moves a centre by 0.1 eV, or by 0.3 for an early metal's d and 0.7 for a metal's p."}, "notes": ["Our DFT code projects the states on free atoms' orbitals, made orthogonal by Löwdin's method, and our own script averages over energy, so counts and shares are approximate.", "A shell's centre is the mean energy of the middle 80% of its filled states, over all its element's atoms, and its marks are the means around their 10% and 90% points. Its count includes its share of the bonds, so a formally empty shell has one too.", "Energies are from the Fermi level, and states are counted down to −12 eV, or −17 for Sn 5s and Sn 5p. A shell may have gaps between its marks, so its centre is a mean and needn't be a level. Weight in a distant band can pull a mark far out, and the centre too.", "Densities of states are of both spins, and are converged to about 5%, except beside narrow peaks and in dips. Those at the Fermi level are averaged over about 0.1 eV, so beside a steep edge they take in its tail.", "The rest of the states lies in shells that aren't named, such as most elements' outer s, or in no orbital, as between the atoms. Most metals' empty p shells aren't projected on, so their neighbours' counts and shares take in part of that weight.", "The empty d shell of Sr is projected on for the shares, and not for the counts.", "The d shell of Sr is wide enough to take in part of the neighbours' states, so its weight at the Fermi level can be too high.", "These states are calculated without spin–orbit coupling, which would split Sn 5p."], "values": {"filled_shells": {"Cu 3d": {"electrons_per_atom": 9.8, "centre_eV": -3.45, "lower_mark_eV": -4.3, "upper_mark_eV": -2.7}, "Sn 5s": {"electrons_per_atom": 1.5, "centre_eV": -8.25, "lower_mark_eV": -9.6, "upper_mark_eV": -3.4}, "Sn 5p": {"electrons_per_atom": 3.9, "centre_eV": -3.0, "lower_mark_eV": -5.7, "upper_mark_eV": -0.8}}, "states_at_the_fermi_level_per_eV_per_atom": 0.27, "mean_states_per_eV_per_atom_in_ranges_from_the_fermi_level": {"−1.5 to 0 eV": 0.35, "−0.3 to 0 eV": 0.23, "0 to 0.3 eV": 0.34, "0 to 1.5 eV": 0.5}, "shares_at_the_fermi_level_percent": {"Sr 4d": 40, "Sn 5p": 23, "Cu 3d": 10, "Sn 5s": 3, "the rest": 24}, "states_at_the_fermi_level_per_eV_per_atom_of_its_element": {"Sr 4d": 0.43, "Cu 3d": 0.055, "Sn 5s": 0.028, "Sn 5p": 0.24}}, "structure": {"cell": {"a": 4.465, "c": 15.865}, "sites": [["Sr", "3a", 0, 0, 0], ["Cu", "6c", 0, 0, 0.1916], ["Sn", "3b", 0, 0, 0.5]], "relaxed_in": "r²SCAN", "starting_structure": "a calculated one from the Alexandria database"}, "ground_state": {"method": "r²SCAN", "program": "our DFT code", "energy_above_hull_meV_per_atom": 118, "magnetic_order": "none"}, "notes_on_the_results": {"notes": ["Within 1.5 eV of the Fermi level the density of states, per eV and atom and averaged over about 0.1 eV, is highest (0.72) at +0.85 eV. Within 1.5 eV of the Fermi level it is lowest (0.18) at −0.50 eV."]}, "run_times": {"this_property": ["Our DFT code, r²SCAN single point with density of states, 2 runs (4 atoms, 10×10×10 k-mesh, 18×18×18 k-mesh for the density of states): 12 to 14 s each on 16 vCPUs (AMD EPYC).", "Of these, the runs added for the analysis of the shells (methods run: r²SCAN) used 3.2 vCPU-minutes.", "Of these, the runs added for the analysis of the Fermi level (methods run: r²SCAN) used 3.7 vCPU-minutes.", "A calculation may also rest on runs that weren't added for it."]}}